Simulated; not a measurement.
{"formula": "MnZrSnO6", "space_group": "P4_2nm", "property": "infrared spectrum", "method": {"name": "r²SCAN+U (U = 1.7 eV on Mn), from the harmonic vibrations at Γ and the Born charges, with those charges from Berry phases, and with the electronic permittivity in HSE06", "program": "dft", "known_error": "In our tests of r²SCAN on 200 measured infrared and Raman lines of 41 crystals, half of the frequencies were within 1.6% and nine in ten within 7%, soft ones worst, but no intensity was compared with a measurement; none of those tests was on a magnet."}, "notes": ["In our tests HSE06's electronic permittivity was 5% below the measured one in MnO, and 7 to 25% below PBEsol+U's in four oxides.", "By symmetry, the optical modes are 3B1 + 9B2, seen in Raman spectra alone; 8A1 + 14E, seen in both Raman and infrared spectra; and 3A2, seen in neither.", "Only a few kinds of bond are examined in naming a mode's motion, so it may also stretch others.", "The lines are at their harmonic, transverse frequencies. Stability away from Γ wasn't calculated. Intensities are areas, averaged over directions and for a mole of the formula as it's written. A relative one has the largest as 100, and is null where symmetry forbids the line. Brackets give the direction of the field that is absorbed. Only the main shares of the kinetic energy are given.", "The values leave out spin–orbit coupling.", "The remaining notes are on the crystal's structure and ground state.", "In our tests on oxides, the gap in r²SCAN with a U missed measured ones by 0.5 eV on average, and was about as often too wide as too narrow.", "r²SCAN+U can choose the wrong magnetic order, or give one to a crystal that really has none."], "structure": {"cell": {"a": 4.69, "c": 9.326}, "sites": [["Mn", "2a", 0, 0, 0], ["Zr", "2a", 0, 0, 0.3327], ["Sn", "2a", 0, 0, 0.6655], ["O", "4c", 0.1855, 0.1855, 0.8429], ["O", "4c", 0.1898, 0.1898, 0.155], ["O", "4c", 0.2102, 0.2102, 0.5006]], "relaxed_in": "r²SCAN+U (U = 1.7 eV on Mn)", "starting_structure": "a calculated one from the Alexandria database"}, "values": {"infrared_active_lines": 22, "strongest_line_cm-1": 437, "its_intensity_km_per_mol": 2808, "total_intensity_km_per_mol": 11366, "highest_polar_longitudinal_frequency_cm-1": 765, "lines": [{"frequency_cm-1": 86, "symmetry": "E (⊥ c)", "relative_intensity": 0, "raman_active": true, "kinetic_energy": "Zr 57%, Sn 36%"}, {"frequency_cm-1": 120, "symmetry": "B1", "relative_intensity": null, "raman_active": true, "kinetic_energy": "O 100%"}, {"frequency_cm-1": 147, "symmetry": "E (⊥ c)", "relative_intensity": 0, "raman_active": true, "kinetic_energy": "Sn 38%, Mn 30%, Zr 18%"}, {"frequency_cm-1": 157, "symmetry": "B2", "relative_intensity": null, "raman_active": true, "kinetic_energy": "Sn 50%, Zr 34%"}, {"frequency_cm-1": 187, "symmetry": "A2", "relative_intensity": null, "raman_active": false, "kinetic_energy": "O 100%"}, {"frequency_cm-1": 200, "symmetry": "E (⊥ c)", "relative_intensity": 13, "raman_active": true, "kinetic_energy": "Zr 54%, O 27%, Sn 18%"}, {"frequency_cm-1": 227, "symmetry": "E (⊥ c)", "relative_intensity": 30, "raman_active": true, "kinetic_energy": "O 48%, Sn 42%"}, {"frequency_cm-1": 255, "symmetry": "B2", "relative_intensity": null, "raman_active": true, "kinetic_energy": "Zr 47%, Sn 36%, O 16%"}, {"frequency_cm-1": 255, "symmetry": "A2", "relative_intensity": null, "raman_active": false, "kinetic_energy": "O 100%"}, {"frequency_cm-1": 270, "symmetry": "E (⊥ c)", "relative_intensity": 15, "raman_active": true, "kinetic_energy": "O 76%, Zr 18%"}, {"frequency_cm-1": 275, "symmetry": "A1 (∥ c)", "relative_intensity": 5, "raman_active": true, "kinetic_energy": "Zr 60%, Sn 36%"}, {"frequency_cm-1": 288, "symmetry": "E (⊥ c)", "relative_intensity": 5, "raman_active": true, "kinetic_energy": "O 77%"}, {"frequency_cm-1": 315, "symmetry": "B2", "relative_intensity": null, "raman_active": true, "kinetic_energy": "Mn 64%, O 27%"}, {"frequency_cm-1": 327, "symmetry": "B1", "relative_intensity": null, "raman_active": true, "kinetic_energy": "O 100%"}, {"frequency_cm-1": 336, "symmetry": "A1 (∥ c)", "relative_intensity": 35, "raman_active": true, "kinetic_energy": "Mn 31%, Sn 28%, O 28%"}, {"frequency_cm-1": 342, "symmetry": "E (⊥ c)", "relative_intensity": 9, "raman_active": true, "kinetic_energy": "Mn 59%, O 32%"}, {"frequency_cm-1": 358, "symmetry": "E (⊥ c)", "relative_intensity": 44, "raman_active": true, "kinetic_energy": "Mn 64%, O 24%"}, {"frequency_cm-1": 374, "symmetry": "B1", "relative_intensity": null, "raman_active": true, "kinetic_energy": "O 100%"}, {"frequency_cm-1": 399, "symmetry": "A2", "relative_intensity": null, "raman_active": false, "kinetic_energy": "O 100%"}, {"frequency_cm-1": 436, "symmetry": "E (⊥ c)", "relative_intensity": 0, "raman_active": true, "kinetic_energy": "O 96%"}, {"frequency_cm-1": 437, "symmetry": "A1 (∥ c)", "relative_intensity": 100, "raman_active": true, "kinetic_energy": "Mn 52%, O 48%", "motion": "stretches Mn–O"}, {"frequency_cm-1": 452, "symmetry": "E (⊥ c)", "relative_intensity": 11, "raman_active": true, "kinetic_energy": "O 99%"}, {"frequency_cm-1": 491, "symmetry": "B2", "relative_intensity": null, "raman_active": true, "kinetic_energy": "O 95%"}, {"frequency_cm-1": 496, "symmetry": "E (⊥ c)", "relative_intensity": 0, "raman_active": true, "kinetic_energy": "O 94%"}, {"frequency_cm-1": 504, "symmetry": "E (⊥ c)", "relative_intensity": 52, "raman_active": true, "kinetic_energy": "O 97%", "motion": "stretches Mn–O"}, {"frequency_cm-1": 516, "symmetry": "A1 (∥ c)", "relative_intensity": 0, "raman_active": true, "kinetic_energy": "O 99%"}, {"frequency_cm-1": 530, "symmetry": "E (⊥ c)", "relative_intensity": 45, "raman_active": true, "kinetic_energy": "O 93%"}, {"frequency_cm-1": 555, "symmetry": "B2", "relative_intensity": null, "raman_active": true, "kinetic_energy": "O 96%", "motion": "stretches Mn–O"}, {"frequency_cm-1": 558, "symmetry": "A1 (∥ c)", "relative_intensity": 0, "raman_active": true, "kinetic_energy": "O 97%", "motion": "stretches Mn–O"}, {"frequency_cm-1": 590, "symmetry": "E (⊥ c)", "relative_intensity": 37, "raman_active": true, "kinetic_energy": "O 91%"}, {"frequency_cm-1": 628, "symmetry": "A1 (∥ c)", "relative_intensity": 0, "raman_active": true, "kinetic_energy": "O 100%"}, {"frequency_cm-1": 642, "symmetry": "B2", "relative_intensity": null, "raman_active": true, "kinetic_energy": "O 91%"}, {"frequency_cm-1": 661, "symmetry": "B2", "relative_intensity": null, "raman_active": true, "kinetic_energy": "O 85%"}, {"frequency_cm-1": 686, "symmetry": "A1 (∥ c)", "relative_intensity": 0, "raman_active": true, "kinetic_energy": "O 99%"}, {"frequency_cm-1": 690, "symmetry": "B2", "relative_intensity": null, "raman_active": true, "kinetic_energy": "O 83%", "motion": "stretches Mn–O"}, {"frequency_cm-1": 749, "symmetry": "A1 (∥ c)", "relative_intensity": 0, "raman_active": true, "kinetic_energy": "O 100%"}, {"frequency_cm-1": 778, "symmetry": "B2", "relative_intensity": null, "raman_active": true, "kinetic_energy": "O 99%"}]}, "ground_state": {"method": "r²SCAN+U", "program": "dft", "energy_above_hull_meV_per_atom": 84, "magnetic_order": "antiferromagnetic"}, "notes_on_the_results": {"notes": ["The Born charges, as means over directions and each element's atoms, are 4.55 for Mn, 5.94 for Zr, 4.72 for Sn and −2.54 for O. A line's dipole needn't follow from the mean Born charges, since their principal values run from 3.38 to 5.30 for Mn and from −4.43 to −1.16 for O."]}, "run_times": {"this_property": ["r²SCAN+U finite-difference Γ-point phonons with their ground state (36 atoms, 32 k-points, spin-polarised): 3.9 min on 16 vCPUs (AMD EPYC).", "r²SCAN+U single point with Berry-phase polarisation, 22 runs (36 atoms, 5×5×5 k-mesh, spin-polarised): 15 s to 3.3 min each on 16 vCPUs, summing to 35 min.", "HSE06 single point (36 atoms, 16 k-points, spin-polarised): 42 s on 16 vCPUs (AMD EPYC).", "HSE06 DFPT permittivity and Born charges with their ground state (36 atoms, 16 k-points, further k-points of its own for the field's response, spin-polarised): 4.9 min on 32 vCPUs (AMD EPYC).", "Together these used 13 vCPU-hours."]}}